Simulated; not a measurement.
{"formula": "NH5VSe2O7", "space_group": "P2_1/m", "property": "Bader charges", "method": {"name": "r²SCAN+U (U = 1 eV on V), with Bader's analysis of the density", "program": "our DFT code", "known_error": "In our tests on over 100 crystals, our DFT code's and VASP's mean charges of an element differed by 0.01 e in the median, and by about 0.3 e at most, in perchlorates, where our DFT code's match a calculation with all the electrons."}, "notes": ["Sites are numbered by element in the order of the structure's list, and are given only where an element's atoms differ by 0.05 e or more.", "A Bader charge is not an oxidation state: in a salt it's usually smaller, and in an alloy it also counts how the atoms share the space.", "Our own script averages the atoms' charges, and gives any maximum of the density on a bond between two like atoms of a non-metal or metalloid to those atoms.", "The remaining notes are on the crystal's structure and ground state.", "r²SCAN+U can choose the wrong magnetic order, or give one to a crystal that really has none.", "A U can give moments to a compound with one d electron that really has none, as it does the metal SrVO₃, and VO₂, whose ions really pair."], "values": {"mean_charges_e": {"N": -1.16, "H": 0.54, "V": 2.17, "Se": 2.09, "O": -1.12}, "charges_of_unlike_sites_e": {"H1": 0.65, "H2": 0.49, "H3": 0.49, "H4": 0.52, "O1": -0.95, "O2": -1.14, "O3": -1.15, "O4": -1.16}, "mean_basin_volumes_Å3": {"N": 15.1, "H": 2.4, "V": 7.4, "Se": 14.0, "O": 14.7}}, "structure": {"cell": {"a": 4.008, "b": 10.526, "c": 7.909, "beta": 97.97}, "sites": [["N", "2e", 0.3563, 0.25, 0.9838], ["H", "2a", 0, 0, 0], ["H", "2e", 0.1894, 0.25, 0.8735], ["H", "2e", 0.2274, 0.25, 0.0869], ["H", "4f", 0.5049, 0.17, 0.9824], ["V", "2e", 0.9255, 0.25, 0.4553], ["Se", "4f", 0.207, 0.508, 0.3085], ["O", "2e", 0.5222, 0.25, 0.4635], ["O", "4f", 0.0414, 0.6244, 0.7285], ["O", "4f", 0.0728, 0.1174, 0.6319], ["O", "4f", 0.2094, 0.5517, 0.1006]], "relaxed_in": "r²SCAN+U (U = 1 eV on V)", "starting_structure": "a measured one from the Crystallography Open Database"}, "ground_state": {"method": "r²SCAN+U", "program": "our DFT code", "energy_above_hull_meV_per_atom": 60, "magnetic_order": "antiferromagnetic"}, "run_times": {"this_property": ["Our DFT code, r²SCAN+U single point with Bader charges (32 atoms, 120 k-points, spin-polarised): 69 s on 16 vCPUs (AMD EPYC)."]}}